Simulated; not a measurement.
{"formula": "Nb2V2CoNi", "space_group": "Amm2", "property": "magnetic ground state among collinear orders", "method": {"name": "r²SCAN", "program": "dft", "known_error": "On metals of V to Ni other than oxides and halides in our tests, it told rightly whether a magnet has a net moment or is an antiferromagnet in 82 of 96, made strong magnets' net moments 14% too large on average, and gave moments to 13 of 22 that have no magnetic order. Its competing phases and elements may have used any of our builds. Put on one zero, their energies agreed within 0.13 meV per atom in nine of ten, but about one magnetic run in fifty ended in another state."}, "notes": ["The moments are spins alone, and a site's is that within a sphere whose radius is about 0.4 of its atom's shortest bond.", "A label such as Nb1 counts that element's sites, in the structure's order.", "r²SCAN puts the magnetic metals Cr, Fe and Co too low in energy beside many of their compounds, so one that has been made can seem unstable, most of all where that element is among its competing phases.", "Plain r²SCAN's moments in the antiferromagnetic metals that we tested were about right where the measured ones are large, but 1 to 2 μB too high where those are about 2 μB or less. Plain r²SCAN also gives moments, small or large, to many metals that have no magnetic order."], "caution": "Some of these results are doubtful; see the notes after them.", "values": {"magnetic_order": "antiferromagnetic", "kind_of_order_is_decided_in_this_method": true, "net_moment_μB_per_formula_unit": 0.0, "site_moments_μB": {"Nb1": [0.15, -0.15], "Nb2": [0.1, -0.1], "V2": [0.6, -0.6], "Co": [1.06, -1.06], "Ni": [0.11, -0.11]}, "list_of_orders": [{"order": "the ground state's order (spins opposed in all of the Co–V2 pairs at 2.33 Å, none of the Co–Co pairs at 3.92 Å, all at 4.10 Å and all of the Co–V2 pairs at 4.31 Å)", "energy_meV_per_magnetic_atom": -9.2}, {"order": "spins opposed in all of the Co–V2 pairs at 2.33 Å, none of the Co–Co pairs at 3.92 Å, none at 4.10 Å and half of the Co–V2 pairs at 4.31 Å", "energy_meV_per_magnetic_atom": -6.9}, {"order": "spins opposed in all of the Co–V2 pairs at 2.33 Å, none of the Co–Co pairs at 3.92 Å, all at 4.10 Å and half of the Co–V2 pairs at 4.31 Å", "energy_meV_per_magnetic_atom": -5.3}, {"order": "spins opposed in all of the Co–V2 pairs at 2.33 Å, none of the Co–Co pairs at 3.92 Å, none at 4.10 Å and all of the Co–V2 pairs at 4.31 Å (0.4 μB on V)", "energy_meV_per_magnetic_atom": 0}]}, "structure": {"cell": {"a": 8.001, "b": 4.906, "c": 8.471}, "sites": [["Nb", "4c", 0.1943, 0, 0], ["Nb", "4c", 0.3141, 0, 0.3337], ["V", "2a", 0, 0, 0.4909], ["V", "2b", 0.5, 0, 0.8107], ["V", "4d", 0, 0.2479, 0.2463], ["Co", "4c", 0.2547, 0, 0.6615], ["Ni", "4e", 0.5, 0.2449, 0.0624]], "relaxed_in": "r²SCAN", "starting_structure": "a calculated one, made by putting other elements into a structure from the Materials Project or the Crystallography Open Database and relaxing it with the learned potential PET-OMat"}, "ground_state": {"method": "r²SCAN", "program": "dft", "energy_above_hull_meV_per_atom": 24}, "notes_on_the_results": {"notes": ["By their coarse meshes of k-points, the list's energies can be several meV off.", "Spins are opposed in all of the Co–V2 pairs at 2.33 Å. The spins form alternating (100) layers, 2.0 to 4.1 Å apart.", "This is the lowest state found from 12 collinear starts. The list's distances and energies, per magnetic atom, are from rougher runs with fewer k-points, on the structure relaxed from parallel spins. With the two compared states relaxed and with the full k-points, this state lies 10.2 meV per magnetic atom below the state that parallel spins led to. Some spins of a parallel start turned over by themselves, so there is no relaxed parallel state to compare with. The list leaves out further states, from +1.8 up. The atoms that count as magnetic here are 1/4 of the V and all of the Co."]}}